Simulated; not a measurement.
{"film": "amorphous In–Ga–Zn oxide (In:Ga:Zn = 2:1:1)", "defect": "an oxygen vacancy", "method": "Plane-wave PAW DFT in VASP 6.6.1, with the potentials In_d, Ga_d_GW, Zn, O and H, at 450 eV, in a periodic amorphous cell of about 72 metal atoms, made self-consistent at the one k-point (¼, ¼, ¼). Each run begins with a rough one in PBEsol, which in a charged cell gives a BRMIX warning, as it starts from neutral atoms. Every run is a single point at a structure that r²SCAN relaxed in our DFT code, in a cell that a learned potential had quenched. A defect's structure is a minimum from a search about one site. It needn't be the lowest there, nor its charge the stable one. The cell has one defect for about 100 O, and a uniform background cancels any charge. Its O are matched to the perfect film's by the least movement, which also names any vacant site, and a distance from the defect is from the nearest of that site and its H. The O K edge is the absorption of X-rays by one O's 1s electron, in the dipole approximation, as the mean of three polarisations. The cell is made self-consistent, without spin, with a whole 1s electron or half of one taken from that O and from the cell, in the meta-GGA r²SCAN or LAK. With that density held, the empty levels are found at four special k-points. A line's energy is its level, plus the cost in total energy of the whole hole in the same functional, plus one constant for each method, which puts crystalline ZnO's highest peak at 537.6 eV, the median of seven published spectra, which span 1.1 eV. Lines are Gaussians, 1 eV wide at half height, and there are no vibrations or excitations of a second electron. Everything is for 528 to 548 eV. The edge is where the cross-section first reaches 0.25 Mb, the mean energy is weighted by it, and a peak is a maximum that stands out by 3% of the highest. An initial-state shift is the depth of r²SCAN's 1s level with no hole, less the mean in the perfect cell. For that, the levels of the half of the atoms that lie furthest from the defect are aligned with the perfect cell's. The O is the hydroxyl's, or at a vacancy the one within 4 Å whose level the vacancy changes most, up or down. It's compared with the O at the same site of the perfect film. A film's spectrum would be the mean over all its O. The initial-state shifts aren't corrected for the charged defect's periodic images or background. In, Ga and Zn count as bonded to O within 2.65, 2.35 and 2.5 Å, and to H within 2.45, 2.2 and 2.25, and H to O within 1.3.", "film's_making": "The film is modelled by 8 cubic, periodic and stoichiometric cells of 171 atoms, with no surface and no hydrogen of their own. A learned potential cooled each from a melt, at 10 K/ps from 1,900 to 700 K, at no pressure. r²SCAN relaxed the cells to zero pressure, though a cube keeps a shear stress of about 1 GPa, and aged them: it put a vacancy (neutral, and +2) or a proton at each O, or a hydride beside each metal atom, relaxed, undid that and relaxed again, and kept any form that was over 0.04 eV lower with no O–O or metal–metal bond. A wider search can still find lower ones. A sputtered or ALD film isn't made so, and its structure may differ.", "known_errors": "At three sites in r²SCAN with a whole hole, a 3×3×3 mesh in place of the four k-points changed the cross-section by 1% on average, and moved the edge and peaks by at most 0.1 eV, though a faint peak can come or go. No larger cell was tried, and no second code has repeated a spectrum.", "lab_check": "Six measured peaks of crystalline β-Ga₂O₃, In₂O₃ and Mg(OH)₂ were compared with our nearest ones. On the scale that we had fixed beforehand, from the highest peaks of ZnO and MgO, r²SCAN's with a whole hole were 1.0 eV off on average, or 30% of the peaks' spacing, which misses our bar of 15%. That matched different peaks of MgO, so after seeing the spectra we set the scale here on ZnO alone. On it the miss is 0.5 eV (15%) with a whole hole in either functional, which is no fresh test. Half a hole does as well on the oxides, but gives no separate first peak in the hydroxide. The heights weren't checked, and we found no measured spectrum of a film like these or of a defect.", "series": "O K edges: oxygen vacancies in amorphous In–Ga–Zn oxide (In:Ga:Zn = 2:1:1)", "cell": {"name": "cell 7, site 160", "atoms_with_no_defect": "In36 Ga18 Zn18 O99", "side_Å": 13.11, "film's_density_g/cm³": 6.1}, "charge": "+2", "metals_about_the_vacant_site_in_the_perfect_film": "Ga2Zn", "atoms_within_4_Å_of_the_defect_or_described_below,_by_their_numbers_in_this_cell,_xyz_in_Å": "the vacant site: 0.00 0.00 0.00; O 143: 0.58 -1.43 -0.53; Ga 42: 1.78 -0.11 -0.21; Zn 65: -0.78 -1.42 0.95; O 145: -1.22 0.88 -1.85; O 123: 1.49 1.58 -1.27; O 122: -1.94 0.36 1.84; Ga 41: -1.74 -0.87 -1.89; O 141: -2.19 -1.58 -0.25; Ga 37: -1.02 1.93 1.62; O 130: 2.28 0.03 1.55; O 101: 0.75 2.49 1.33; O 127: -0.02 -1.57 2.65; Ga 45: 1.21 3.18 -0.33; O 168: -0.52 -1.68 -3.03; Ga 46: 0.64 -2.84 -1.96; O 147: -2.12 2.77 0.46; O 139: 3.40 -0.31 -1.06; In 6: 0.21 1.94 -3.06; In 7: -2.79 2.20 -1.63; In 35: 2.05 -1.60 2.98", "O": "atom 123", "is": "the most changed O within 4 Å", "neighbours_(and_how_many_O_each_metal_has)": "Ga at 1.88 Å (4 O), Ga at 2.01 Å (4 O), Zn at 2.07 Å (4 O), In at 2.24 Å (5 O)", "from_the_defect_Å": 2.52, "in_the_perfect_film": "Ga at 1.82 Å (4 O), Zn at 1.92 Å (4 O), In at 2.06 Å (5 O)", "moved_from_there_Å": 0.52, "initial-state_shift_in_r²SCAN_eV": 1.04, "of_which_the_change_from_the_perfect_film_eV": 1.07, "absorption_in_the_perfect_film": {"cross-section_in_Mb_at_every_0.5_eV_from_528_eV": {"r²SCAN, whole hole": "0.00 0.00 0.00 0.00 0.00 0.01 0.03 0.09 0.19 0.31 0.45 0.70 1.06 1.27 1.08 0.89 0.94 1.03 0.89 0.62 0.50 0.50 0.53 0.57 0.53 0.48 0.46 0.44 0.38 0.32 0.30 0.32 0.37 0.37 0.33 0.31 0.33 0.38 0.44 0.49 0.50", "r²SCAN, half a hole": "0.00 0.00 0.00 0.00 0.01 0.02 0.05 0.11 0.19 0.29 0.41 0.55 0.81 1.03 1.01 1.00 1.22 1.40 1.20 0.81 0.66 0.67 0.74 0.74 0.66 0.62 0.59 0.53 0.47 0.40 0.38 0.42 0.44 0.39 0.35 0.35 0.38 0.44 0.49 0.51 0.54", "LAK, whole hole": "0.00 0.00 0.00 0.00 0.00 0.01 0.04 0.10 0.20 0.31 0.46 0.73 1.09 1.25 1.04 0.86 0.91 0.99 0.83 0.57 0.47 0.50 0.52 0.54 0.51 0.46 0.43 0.42 0.36 0.31 0.30 0.32 0.36 0.36 0.32 0.31 0.33 0.38 0.45 0.48 0.49"}, "peaks_in_eV_(and_Mb)": {"r²SCAN, whole hole": "534.5 (1.27), 536.5 (1.03), 539.5 (0.57), 544.2 (0.38)", "r²SCAN, half a hole": "534.6 (1.04), 536.5 (1.40), 539.2 (0.75), 543.8 (0.44)", "LAK, whole hole": "534.4 (1.26), 536.4 (0.99), 539.5 (0.54), 544.2 (0.37)"}, "edge_eV": {"r²SCAN, whole hole": 532.26, "r²SCAN, half a hole": 532.31, "LAK, whole hole": 532.23}, "mean_energy_eV": {"r²SCAN, whole hole": 538.64, "r²SCAN, half a hole": 538.91, "LAK, whole hole": 538.61}}, "absorption_with_the_defect": {"cross-section_in_Mb_at_every_0.5_eV_from_528_eV": {"r²SCAN, whole hole": "0.00 0.00 0.00 0.00 0.00 0.00 0.00 0.02 0.07 0.17 0.35 0.68 1.11 1.36 1.42 1.30 1.00 0.87 0.96 0.90 0.70 0.55 0.50 0.50 0.50 0.52 0.50 0.46 0.43 0.38 0.35 0.31 0.28 0.28 0.26 0.25 0.25 0.25 0.25 0.27 0.30", "r²SCAN, half a hole": "0.00 0.00 0.00 0.00 0.00 0.00 0.01 0.05 0.10 0.18 0.31 0.57 0.86 1.08 1.32 1.35 1.19 1.25 1.36 1.21 0.95 0.76 0.70 0.67 0.66 0.64 0.64 0.62 0.55 0.51 0.46 0.40 0.37 0.33 0.30 0.29 0.28 0.28 0.29 0.31 0.32", "LAK, whole hole": "0.00 0.00 0.00 0.00 0.00 0.00 0.00 0.02 0.07 0.18 0.37 0.72 1.14 1.33 1.38 1.24 0.96 0.85 0.92 0.86 0.67 0.52 0.47 0.47 0.47 0.49 0.48 0.44 0.41 0.37 0.34 0.31 0.28 0.28 0.27 0.25 0.24 0.24 0.24 0.27 0.30"}, "peaks_in_eV_(and_Mb)": {"r²SCAN, whole hole": "535.0 (1.42), 537.1 (0.96)", "r²SCAN, half a hole": "535.3 (1.38), 537.0 (1.36)", "LAK, whole hole": "534.9 (1.38), 537.1 (0.92)"}, "edge_eV": {"r²SCAN, whole hole": 532.76, "r²SCAN, half a hole": 532.8, "LAK, whole hole": 532.72}, "mean_energy_eV": {"r²SCAN, whole hole": 538.21, "r²SCAN, half a hole": 538.55, "LAK, whole hole": 538.18}}, "change_from_the_perfect_film_eV": {"edge": {"r²SCAN, whole hole": 0.51, "r²SCAN, half a hole": 0.49, "LAK, whole hole": 0.48}, "mean energy": {"r²SCAN, whole hole": -0.43, "r²SCAN, half a hole": -0.37, "LAK, whole hole": -0.44}}, "run_times": ["r²SCAN ground state, with core levels and field gradients, in VASP, 2 runs (170 to 171 atoms): 644 to 774 s each on 16 vCPUs (AMD EPYC, Intel Xeon).", "r²SCAN single point with a core hole, and its absorption at that density, in VASP, 2 runs (170 to 171 atoms): 2,311 to 2,393 s each on 16 vCPUs (AMD EPYC).", "r²SCAN single point with half a core hole, and its absorption at that density, in VASP, 2 runs (170 to 171 atoms): 1,795 to 2,412 s each on 16 vCPUs (AMD EPYC, Intel Xeon).", "LAK single point with a core hole, and its absorption at that density, in VASP, 2 runs (170 to 171 atoms): 2,134 to 2,828 s each on 16 vCPUs (AMD EPYC).", "LAK ground state, with core levels and field gradients, in VASP, 2 runs (170 to 171 atoms): 830 to 903 s each on 16 vCPUs (AMD EPYC)."]}